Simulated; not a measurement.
{"formula": "MgCrSiO5", "space_group": "C2/c", "property": "altermagnetism and spin splitting", "method": {"name": "r²SCAN+U (U = 1 eV on Cr)", "program": "dft", "known_error": "Its classing of a given order agreed with a second analysis for all 137 antiferromagnets in our tests, so it is as sure as the calculated order and structure."}, "notes": ["These values belong to the calculated collinear order, which may well not be the real one, and another order would have others.", "The remaining notes are on the crystal's structure and ground state.", "r²SCAN+U can choose the wrong magnetic order, or give one to a crystal that really has none."], "caution": "The crystal's structure or ground state is in some doubt; see the notes after the results.", "values": {"is_altermagnet": false, "largest_spin_moment_within_a_sphere_μB": 1.76, "best_other_order_less_best_altermagnet_meV_per_magnetic_atom": -44}, "structure": {"cell": {"a": 6.296, "b": 8.314, "c": 6.816, "beta": 114.25}, "sites": [["Mg", "4e", 0, 0.3288, 0.25], ["Cr", "4a", 0, 0, 0], ["Si", "4e", 0, 0.6787, 0.25], ["O", "4e", 0, 0.0837, 0.25], ["O", "8f", 0.1219, 0.2124, 0.6275], ["O", "8f", 0.181, 0.4484, 0.9172]], "relaxed_in": "r²SCAN+U (U = 1 eV on Cr)", "starting_structure": "a calculated one from the Alexandria database"}, "ground_state": {"method": "r²SCAN+U", "program": "dft", "energy_above_hull_meV_per_atom": 97, "magnetic_order": "antiferromagnetic", "kind_of_order_is_decided_in_this_method": false}, "notes_on_the_results": {"notes": ["In the calculated order, spins are parallel out to 3.41 Å, and opposed in all of the Cr–Cr pairs at 5.21 Å and in all at 5.48 Å. The real crystal's pattern can be another.", "It isn't an altermagnet, since a translation takes one spin's atoms to the other's, which makes the two spins' bands the same at every k-point. Of the orders that were searched, the best altermagnet lies 44 meV per Cr higher. That compares the best order of each sort on the structure and k-points of the search's rougher runs, and so leaves out what each gains by relaxing.", "The remaining notes are on the crystal's structure and ground state.", "The magnetic order is undecided, since the lowest states are too close to rank with confidence.", "The gap depends on the order: in r²SCAN+U and on the same k-points, another state, with a net moment of 2.0 μB per formula unit, has a gap that is 0.13 eV narrower.", "In our tests on oxides of tetravalent or pentavalent Cr, so narrow a gap in r²SCAN with a U was typically a quarter of HSE06's. So it may be several times too narrow, though the only one that we could set against measurement was too wide."]}}